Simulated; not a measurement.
{"formula": "LaPd2Sn", "space_group": "Pnma", "property": "Bader charges", "method": {"name": "r²SCAN, with Bader's analysis of the density", "program": "our DFT code", "known_error": "In our tests on over 100 crystals, our DFT code's and VASP's mean charges of an element differed by 0.01 e in the median, and by about 0.3 e at most, in perchlorates, where our DFT code's match a calculation with all the electrons."}, "notes": ["A Bader charge is not an oxidation state: in a salt it's usually smaller, and in an alloy it also counts how the atoms share the space.", "Our own script averages the atoms' charges, and gives any maximum of the density on a bond between two like atoms of a non-metal or metalloid to those atoms.", "Electrons between the atoms, as in an electride, count as an atom's unless the density has a maximum there.", "The values leave out spin–orbit coupling."], "values": {"mean_charges_e": {"La": 1.57, "Pd": -0.84, "Sn": 0.11}, "mean_basin_volumes_Å3": {"La": 22.5, "Pd": 22.3, "Sn": 21.7}}, "structure": {"cell": {"a": 7.866, "b": 7.116, "c": 6.352}, "sites": [["La", "4c", 0.0343, 0.25, 0.1741], ["Pd", "8d", 0.1757, 0.0515, 0.5727], ["Sn", "4c", 0.3776, 0.25, 0.8277]], "relaxed_in": "r²SCAN", "starting_structure": "a calculated one from the Alexandria database"}, "ground_state": {"method": "r²SCAN", "program": "our DFT code", "energy_above_hull_meV_per_atom": 0, "magnetic_order": "none"}, "run_times": {"this_property": ["Our DFT code, r²SCAN single point with Bader charges (16 atoms, 280 k-points): 24 s on 16 vCPUs (AMD EPYC)."]}}